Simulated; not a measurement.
{"formula": "LaPtO3", "space_group": "Pbcm", "property": "band gap", "method": {"name": "HSE06, without phonons or spin–orbit coupling", "program": "dft", "known_error": "In our one test on a magnet of a 4d or 5d metal HSE06's gap was about 2 eV wider than the measured one, and in 44 magnetic insulators of 3d metals it missed by 0.7 eV on average."}, "notes": ["HSE06's band edges were sought on its k-mesh, at points where the ground state's bands lie at or near their edges, and where its own levels pointed to a narrower gap. So a place that symmetry doesn't fix is usually taken from those bands, and is only rough.", "HSE06 with spin–orbit coupling isn't set up here for magnets.", "Spin–orbit coupling, which is left out, may change this gap.", "Coordinates of k are in the reciprocal axes of the conventional cell.", "The remaining notes are on the crystal's structure and ground state.", "r²SCAN can choose the wrong magnetic order, or give one to a crystal that really has none."], "caution": "Some of these results are doubtful; see the notes after them.", "values": {"band_gap_eV": 1.0, "gap_type": "indirect", "valence_top_at": "near k = (0.47, 0, 0)", "conduction_bottom_at": "near k = (0.2, 0, 0)", "least_direct_gap_eV": 1.05, "least_direct_gap_at": "near k = (0.47, 0, 0)", "band_gap_with_spin_orbit_eV": null, "sizes_of_the_largest_moments_within_atomic_spheres_μB": {"Pt": 0.46, "O": 0.19}}, "structure": {"cell": {"a": 4.054, "b": 13.081, "c": 5.648}, "sites": [["La", "4d", 0.2364, 0.0814, 0.25], ["Pt", "4d", 0.4326, 0.8314, 0.25], ["O", "4c", 0.36, 0.25, 0], ["O", "8e", 0.2441, 0.5791, 0.5085]], "relaxed_in": "r²SCAN", "starting_structure": "a calculated one from the Alexandria database"}, "ground_state": {"method": "r²SCAN", "program": "dft", "energy_above_hull_meV_per_atom": 54, "band_gap_eV": 0.17, "band_gap_with_spin_orbit_eV": 0.0, "magnetic_order": "antiferromagnetic"}, "notes_on_the_results": {"notes": ["HSE06 can hold up moments and open a false gap in a compound of a 4d or 5d metal that is really a metal, as many ruthenates and molybdates are.", "The remaining notes are on the crystal's structure and ground state.", "The moments vanish in a run with spin–orbit coupling, so the magnetic order that is given may exist only without it."]}, "run_times": {"this_property": ["HSE06 single point with band energies, 2 runs (20 atoms, 30 k-points, spin-polarised): 5.8 min (bands at 8 k-points) and 11 min (bands at 6 k-points) on 16 vCPUs (AMD EPYC)."]}}